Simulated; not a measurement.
{"formula": "K2ZrGe2O7", "space_group": "C2/c", "property": "point defect", "of": {"defect": "Dy on K's site"}, "method": {"name": "HSE06 supercell at one k-point, with the atoms held where r²SCAN left them after a search in PBEsol, and corrected for its size, with the 4f electrons of Dy held in the core, as many as Dy³⁺ has", "program": "VASP 6.6.1, with our DFT code for the band gap and the permittivities, and pydefect 0.10.1 for the correction", "known_error": "This sort of defect wasn't checked systematically, but donors' levels deeper than 0.1 eV were 0.3 eV from measured ones on average, and anion vacancies' 0.5 eV; any level at which the 4f shell of Dy gains or loses an electron is missing, and so is any charge that needs one."}, "notes": ["Charges from +2 to 0 were calculated, in a supercell of 72 atoms whose images lie 9.7 Å apart. There, at one mean-value k-point, away from Γ, VASP relaxed twelve defect structures with PBEsol, and then, with r²SCAN, the best at each charge that the defect held. A relaxation stops, often at its first step in the second functional, once it is predicted to gain under 4 meV more in the first or 8 meV in the second, and that gain is counted. One that runs out of steps may have up to 50 meV left. The size correction (after Kumagai and Oba) uses a static permittivity of 10.4 to 13.9 by axis.", "Only the nearest neighbours are listed, so longer bonds may be left out.", "The remaining notes are on the crystal's structure and ground state.", "The gap in r²SCAN is typically 20 to 30% too narrow, by our tests."], "caution": "Some of these results are doubtful; see the notes after them.", "structure": {"cell": {"a": 9.992, "b": 5.56, "c": 12.964, "beta": 105.21}, "sites": [["K", "8f", 0.1502, 0.2088, 0.6795], ["Zr", "4c", 0.25, 0.25, 0], ["Ge", "8f", 0.0363, 0.2811, 0.3781], ["O", "4e", 0, 0.1391, 0.25], ["O", "8f", 0.1221, 0.4488, 0.8716], ["O", "8f", 0.1268, 0.3404, 0.1022], ["O", "8f", 0.1319, 0.0599, 0.4587]], "relaxed_in": "r²SCAN", "starting_structure": "a measured one from the Crystallography Open Database"}, "values": {"host_band_gap_eV": 5.94, "stable_charges": [2, 0], "further_charges_may_be_stable": true, "transition_levels": [{"charges": "+2/0", "above_valence_band_eV": 3.98, "below_conduction_band_eV": 1.96}]}, "ground_state": {"method": "r²SCAN", "program": "our DFT code", "energy_above_hull_meV_per_atom": 0, "magnetic_order": "none"}, "notes_on_the_results": {"notes": ["VASP then ran HSE06 on three of the defect's structures and on the perfect cell, with the atoms held. Those are the states that were stable in r²SCAN or might become so, and the hybrid hasn't tested any other charge. The valence-band top is the perfect cell's highest level, moved by r²SCAN's step from its k-point to the true top, and the gap of 5.9 eV is HSE06's by our DFT code.", "As the Fermi level rises through the gap, the defect's charge goes from +2 to 0. (+2/0) lies 3.98 eV above the valence-band top and 1.96 eV below the conduction-band bottom. It takes more than one electron at once (negative U), and there the charge +1 lies 0.50 eV higher. No negative state was found to be stable in the gap.", "Counting from the valence-band top, the study from r²SCAN's energies, in the same gap, has (+2/0) at 3.85 eV.", "At a charge of +2, it has 8 O at 2.25 to 3.08 Å and 1 Ge at 2.99 Å, where K had 9 O at 2.69 to 3.28 Å and 1 Ge at 3.27 Å (of which 1 O is now 3.64 Å away), and lies 0.7 Å off the site. At a charge of 0, it has 7 O at 2.07 to 2.78 Å and 1 Ge at 3.04 Å, where K had 9 O at 2.69 to 3.28 Å and 1 Ge at 3.27 Å (of which 2 O are now 3.15 to 3.39 Å away), and lies 0.5 Å off the site, and one O atom has moved 1.3 Å off its site.", "The 4f electrons of Dy are held in the core, so any band edge, level or trapping that they would bring is left out. No run was made at a negative charge, since the search stops where PBEsol shows no level of the defect's own for more electrons, so such a state isn't ruled out.", "HSE06 often makes so wide a gap too narrow, by a few tenths of an eV or, in the widest, by over 2 eV, so levels may lie further from one edge or both than is given, and one just inside the true gap may be missed."]}, "run_times": {"this_property": ["Our DFT code, r²SCAN single point (24 atoms, 32 k-points): 12 s on 4 vCPUs (AMD EPYC).", "Our DFT code, HSE06 single point with band energies (24 atoms, 15 k-points, bands at 2 k-points): 73 s on 16 vCPUs (Intel Xeon).", "Our DFT code, r²SCAN single point with band energies (24 atoms, 54 k-points, bands at 4 k-points): 30 s on 4 vCPUs (Intel Xeon).", "Our DFT code, r²SCAN DFPT Γ-point phonons, permittivity and Born charges with their ground state (24 atoms, 32 k-points, further k-points of its own for the field's response): 41 s on 16 vCPUs (AMD EPYC).", "pydefect, finite-size charge corrections, 11 runs: 2 to 4 s each on 4 vCPUs, summing to 28 s.", "Its runs, timed or not, include those on the perfect crystal, and the semilocal search for the defect's structures."]}}